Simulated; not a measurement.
{"formula": "La2Au", "space_group": "C2/m", "property": "relaxed structure and formation energy", "method": {"name": "r²SCAN", "program": "our DFT code", "known_error": "On alloys and other crystals with few anions or none in our tests, it missed measured formation enthalpies by 0.05 eV per atom and volumes by 1.5% on average. Its competing phases and elements may have used any of our builds. Put on one zero, their energies agreed within 0.13 meV per atom in nine of ten, but about one magnetic run in fifty ended in another state."}, "notes": ["The values with spin–orbit coupling rest on a further run, with no atom moved. All the others leave it out. In our tests on six compounds, our DFT code and VASP differed by 0.01 eV per atom on average in the coupling's effect on the formation energy.", "The hull is built from a list of measured and predicted phases of these elements, in the same method. Most of those were relaxed by a learned potential and then loosely by DFT, which in a few left the potential's cell as it was.", "In our tests the cohesive energies of 22 transition metals missed by 0.4 eV per atom on average, and a compound carries its elements' errors in proportion.", "The states at the Fermi level are averaged over about 0.1 eV.", "A label such as La1 counts that element's sites, in the structure's order.", "The formation energy is relative to double hcp La and fcc Au."], "values": {"formation_energy_eV_per_atom": -0.586, "energy_above_hull_meV_per_atom": 46, "cohesive_energy_eV_per_atom": 4.35, "band_gap_eV": 0.0, "states_at_fermi_level_per_eV_per_atom": 0.83, "unenhanced_sommerfeld_coefficient_mJ_per_K2_per_mol_of_atoms": 1.95, "density_g_per_cm3": 8.59, "volume_Å3_per_atom": 30.6, "magnetic_order": "none", "formation_energy_with_spin_orbit_eV_per_atom": -0.603, "band_gap_with_spin_orbit_eV": 0.0, "states_at_fermi_level_with_spin_orbit_per_eV_per_atom": 0.86, "dimensions_of_bonding": 3, "is_polar": false, "nearest_neighbours_Å": {"Au–Au": 3.09, "La–Au": 3.12}, "neighbours": {"La1": "5 Au (2 at 3.13, 2 at 3.26 and 1 at 3.49 Å) and 7 La at 3.81 to 3.97 Å", "La2": "3 Au (2 at 3.12 and 1 at 3.51 Å) and 9 La at 3.39 to 3.97 Å", "Au": "1 Au at 3.09 Å and 8 La at 3.12 to 3.51 Å"}, "lowest_mixture_of_other_formulas": [{"formula": "La7Au3", "space_group": "P6_3mc", "share_of_atoms": 0.833, "formation_energy_eV_per_atom": -0.563, "structure_is_from": "Alexandria"}, {"formula": "LaAu", "space_group": "Cmcm", "share_of_atoms": 0.167, "formation_energy_eV_per_atom": -0.9, "structure_is_from": "the Materials Project"}], "energy_above_that_mixture_meV_per_atom": 33}, "structure": {"cell": {"a": 12.135, "b": 3.973, "c": 8.974, "beta": 121.94}, "sites": [["La", "4i", 0.076, 0, 0.3528], ["La", "4i", 0.3418, 0, 0.9384], ["Au", "4i", 0.359, 0, 0.3411]], "relaxed_in": "r²SCAN", "before_relaxation": {"source": "a calculated one from the Alexandria database", "space_group": "C2/m", "cell": {"a": 12.093, "b": 3.957, "c": 9.03, "beta": 121.78}, "sites": [["La", "4i", 0.0759, 0, 0.3502], ["La", "4i", 0.3419, 0, 0.9397], ["Au", "4i", 0.3588, 0, 0.3417]]}}, "notes_on_the_results": {"notes": ["DFT reaches this structure both by itself and after a learned potential has taken the relaxation's first steps. No distortion of lower symmetry was looked for, except any that an order of spins or orbitals brings, so the crystal may be unstable against one.", "The crystal lies 46 meV per atom above another structure of this formula, one from the Materials Project in space group Pnma. That structure has a formation energy of −0.632 eV per atom and 30.6 Å³ per atom, and is listed with 12 atoms in its primitive cell. On its own mesh of k-points, that structure's gap is zero in r²SCAN. The Materials Project or the COD lists a sample in that space group.", "No lower state came from starting with parallel or opposed spins. The first, coarse run had moments, which died in the relaxation."]}, "run_times": {"relaxation_and_ground_state": ["The learned potential PET-MAD, first guess at the structure, which DFT may not use (6 atoms): 14 s on 4 vCPUs (AMD EPYC).", "Our DFT code, r²SCAN single point, 10 runs (6 atoms): from 8 s (200 k-points, light settings) to 59 s (60 k-points, spin-polarised) on 4 vCPUs, summing to 5.3 min.", "Our DFT code, r²SCAN single point, 8 runs (12 atoms, spin-polarised, light settings): from 18 s (100 k-points) to 48 s (96 k-points) on 16 vCPUs, summing to 4.1 min.", "Our DFT code, r²SCAN relaxation, 5 runs: from 14 s (6 atoms, 108 k-points, spin-polarised, 5 steps) to 4.0 min (12 atoms, 120 k-points, spin-polarised, 5 steps) on 16 vCPUs, summing to 5.2 min.", "Our DFT code, r²SCAN single point with band energies (6 atoms, 240 k-points, bands at 346 k-points): 9 s on 16 vCPUs (AMD EPYC).", "Our DFT code, r²SCAN single point with density of states (6 atoms, 108 k-points, 864-point k-mesh for the density of states): 6 s on 16 vCPUs (AMD EPYC).", "Our DFT code, r²SCAN+SOC single point with density of states (6 atoms, 108 k-points, 864-point k-mesh for the density of states): 33 s on 16 vCPUs (AMD EPYC).", "Together these used 3.1 vCPU-hours."]}}